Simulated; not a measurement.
{"series": "Selective deposition: a molecule's loss from a layer of pyrrole on each surface, by H₂O [water]", "what_changes": "the surface", "about": "These values are gathered from the members' own records, and the series may have further members that aren't given here. A pair of members is compared in the methods that have both. The methods disagree on it if two put it in opposite orders, each by more than any stated margin, and it's otherwise too close to tell if one is within that margin. Signs are counted likewise. A percentage is null where the mean size is within the margin. Agreement between methods doesn't show that they're right.", "quantities": [{"quantity": "the energy of the fastest reaction's top, from the reactants, in eV", "methods_and_checks": ["Each member is the first loss from one small, full layer, of a molecule from its better-held half (or of the nearest pairs, for a disulfide). A molecule's going back as it came is left out of the losses by heat. Which sorts were searched depends on what lies near those molecules, such as a proton of the face's, so a difference between members may be their packings' doing. A lower path, or another reaction altogether, may exist. Plane-wave PAW DFT on slabs in the DFT code. Learned potentials proposed the structures, r²SCAN+rVV10 converged them, and any other method is a single point on those. Energies have no zero-point terms. The fastest of the searched reactions is taken for each member, by transition-state theory at 250 °C and 10 Pa, so its sort can change along the series. No rate can exceed the gas's collisions with a site. A star marks what is bound to the surface, and an amorphous face is one small patch, whose sites may not be typical. A product can fall back until its by-product leaves, or until a further step uses it up, which is assumed to take a second. An H atom that splits off an arriving molecule on a metal is assumed not to return. This method's transition states missed our check against measurements: r²SCAN+rVV10 put 18 of 19, mostly of small molecules on silicon and metals, lower against the gas than experiments do, and was off by 0.38 eV on average (76% of their mean size, or 3.7 decades in a rate at 250 °C), and rev-vdW-DF2 by 0.30 eV (59%). A second check judged r²SCAN+rVV10's mean errors by pass marks that we fixed beforehand. Its measurements are mostly of small molecules, and its desorptions mostly of weakly bound ones, near 200 K. The 55 free-energy barriers to desorption from metals were 22% off, mostly too high, which passes, but is no better than guessing one value for all (rev-vdW-DF2 was 30% off, mostly too low, and misses). Without Au and Ag r²SCAN+rVV10's error is 32%, which would miss. The 31 on bare oxides and graphite were 18% off, which passes (rev-vdW-DF2 was 29% off, and misses). The 20 prefactors of desorption were 1.5 decades off, mostly too high, which only just passes, but is no better than guessing one value for all. The 16 free-energy barriers to a first reaction on metals were 26% off, mostly too low, which misses (rev-vdW-DF2 was 26% off, mostly too low, and misses). The 14 free-energy barriers to a layer's decomposition on metals were 51% off, mostly too high, which misses, and is no better than guessing one value for all (rev-vdW-DF2 was 50% off, and misses). The worst was four times too high, in a perfect layer that left its fragments no free site, and 3 more layers gave no value. The 10 chances that a precursor reacts at a collision were 4.2 decades off, too high in 8, which misses, and is no better than guessing one value for all (rev-vdW-DF2 was 4.0 decades off, too high in 8, and misses). About half of those references are our estimates from the dose that saturates a face, whereas the calculation is for its best site. The 12 chances that H₂ or CH₄ reacts at a collision with a metal were 1.6 decades off, too high in 12, which passes (rev-vdW-DF2 was 1.0 decades off, too high in 10, and passes). The 43 full layers' densities were 27% off, which misses. On metals the outcome was right for 42 of 43 molecules that react on heating, and 18 of 27 that leave whole, which misses. Another 5 of its slowest cases hadn't ended. No rate was checked for a precursor of Mo, Ru or Hf, on a native oxide, or for any precursor on a layer. These are calculated steps on ideal slabs, and no forecast of whether or where a film grows, even where the methods agree. A rule that we built on such steps called 22 of 50 published cases of selective deposition rightly (44%), where always saying “no selectivity” gets 25."], "members": [{"member": "amorphous HfO₂ with 6.7 OH per nm²", "note": "C₄H₄N* + H₂O → pyrrole + OH*. A stretch of its way has no located saddle, and a higher one may lie there. The layer is crowded, in that its weakest molecule gains 0.3 eV less than a lone one in r²SCAN+rVV10. Any one molecule's loss can relieve that, so a fast loss may only thin the layer. ", "r²SCAN+rVV10": -0.39, "rev-vdW-DF2": -0.29, "optB88-vdW": -0.32, "HSE06-D3(BJ)": -0.39, "ωB97M-V": -0.25}, {"member": "bare W(110)", "note": "C₄H₄N* + H₂O → pyrrole + OH*. In r²SCAN+rVV10 its products lie 0.25 eV above that top, which can matter more to its rate. Its cell is the wider one. The layer is crowded, in that its weakest molecule gains 1.8 eV less than a lone one in r²SCAN+rVV10. Any one molecule's loss can relieve that, so a fast loss may only thin the layer. ", "r²SCAN+rVV10": 0.21, "rev-vdW-DF2": 0.3, "optB88-vdW": 0.36}]}, {"quantity": "the fastest reaction's barrier from the bound molecule, in eV", "methods_and_checks": ["Each member is the first loss from one small, full layer, of a molecule from its better-held half (or of the nearest pairs, for a disulfide). A molecule's going back as it came is left out of the losses by heat. Which sorts were searched depends on what lies near those molecules, such as a proton of the face's, so a difference between members may be their packings' doing. A lower path, or another reaction altogether, may exist. Plane-wave PAW DFT on slabs in the DFT code. Learned potentials proposed the structures, r²SCAN+rVV10 converged them, and any other method is a single point on those. Energies have no zero-point terms. The fastest of the searched reactions is taken for each member, by transition-state theory at 250 °C and 10 Pa, so its sort can change along the series. No rate can exceed the gas's collisions with a site. A star marks what is bound to the surface, and an amorphous face is one small patch, whose sites may not be typical. A product can fall back until its by-product leaves, or until a further step uses it up, which is assumed to take a second. An H atom that splits off an arriving molecule on a metal is assumed not to return. This method's transition states missed our check against measurements: r²SCAN+rVV10 put 18 of 19, mostly of small molecules on silicon and metals, lower against the gas than experiments do, and was off by 0.38 eV on average (76% of their mean size, or 3.7 decades in a rate at 250 °C), and rev-vdW-DF2 by 0.30 eV (59%). A second check judged r²SCAN+rVV10's mean errors by pass marks that we fixed beforehand. Its measurements are mostly of small molecules, and its desorptions mostly of weakly bound ones, near 200 K. The 55 free-energy barriers to desorption from metals were 22% off, mostly too high, which passes, but is no better than guessing one value for all (rev-vdW-DF2 was 30% off, mostly too low, and misses). Without Au and Ag r²SCAN+rVV10's error is 32%, which would miss. The 31 on bare oxides and graphite were 18% off, which passes (rev-vdW-DF2 was 29% off, and misses). The 20 prefactors of desorption were 1.5 decades off, mostly too high, which only just passes, but is no better than guessing one value for all. The 16 free-energy barriers to a first reaction on metals were 26% off, mostly too low, which misses (rev-vdW-DF2 was 26% off, mostly too low, and misses). The 14 free-energy barriers to a layer's decomposition on metals were 51% off, mostly too high, which misses, and is no better than guessing one value for all (rev-vdW-DF2 was 50% off, and misses). The worst was four times too high, in a perfect layer that left its fragments no free site, and 3 more layers gave no value. The 10 chances that a precursor reacts at a collision were 4.2 decades off, too high in 8, which misses, and is no better than guessing one value for all (rev-vdW-DF2 was 4.0 decades off, too high in 8, and misses). About half of those references are our estimates from the dose that saturates a face, whereas the calculation is for its best site. The 12 chances that H₂ or CH₄ reacts at a collision with a metal were 1.6 decades off, too high in 12, which passes (rev-vdW-DF2 was 1.0 decades off, too high in 10, and passes). The 43 full layers' densities were 27% off, which misses. On metals the outcome was right for 42 of 43 molecules that react on heating, and 18 of 27 that leave whole, which misses. Another 5 of its slowest cases hadn't ended. No rate was checked for a precursor of Mo, Ru or Hf, on a native oxide, or for any precursor on a layer. These are calculated steps on ideal slabs, and no forecast of whether or where a film grows, even where the methods agree. A rule that we built on such steps called 22 of 50 published cases of selective deposition rightly (44%), where always saying “no selectivity” gets 25."], "members": [{"member": "amorphous HfO₂ with 6.7 OH per nm²", "note": "C₄H₄N* + H₂O → pyrrole + OH*. A stretch of its way has no located saddle, and a higher one may lie there. The layer is crowded, in that its weakest molecule gains 0.3 eV less than a lone one in r²SCAN+rVV10. Any one molecule's loss can relieve that, so a fast loss may only thin the layer. ", "r²SCAN+rVV10": 0.72, "rev-vdW-DF2": 0.64, "optB88-vdW": 0.69, "HSE06-D3(BJ)": 0.6, "ωB97M-V": 0.85}, {"member": "bare W(110)", "note": "C₄H₄N* + H₂O → pyrrole + OH*. In r²SCAN+rVV10 its products lie 0.25 eV above that top, which can matter more to its rate. Its cell is the wider one. The layer is crowded, in that its weakest molecule gains 1.8 eV less than a lone one in r²SCAN+rVV10. Any one molecule's loss can relieve that, so a fast loss may only thin the layer. ", "r²SCAN+rVV10": 0.7, "rev-vdW-DF2": 0.73, "optB88-vdW": 0.83}]}, {"quantity": "the fastest reaction's effective free-energy barrier G at 250 °C and 10 Pa, in eV, such that its rate for a site is (kT/h) exp(−G/kT)", "methods_and_checks": ["Each member is the first loss from one small, full layer, of a molecule from its better-held half (or of the nearest pairs, for a disulfide). A molecule's going back as it came is left out of the losses by heat. Which sorts were searched depends on what lies near those molecules, such as a proton of the face's, so a difference between members may be their packings' doing. A lower path, or another reaction altogether, may exist. Plane-wave PAW DFT on slabs in the DFT code. Learned potentials proposed the structures, r²SCAN+rVV10 converged them, and any other method is a single point on those. Energies have no zero-point terms. The fastest of the searched reactions is taken for each member, by transition-state theory at 250 °C and 10 Pa, so its sort can change along the series. No rate can exceed the gas's collisions with a site. A star marks what is bound to the surface, and an amorphous face is one small patch, whose sites may not be typical. A product can fall back until its by-product leaves, or until a further step uses it up, which is assumed to take a second. An H atom that splits off an arriving molecule on a metal is assumed not to return. This method's transition states missed our check against measurements: r²SCAN+rVV10 put 18 of 19, mostly of small molecules on silicon and metals, lower against the gas than experiments do, and was off by 0.38 eV on average (76% of their mean size, or 3.7 decades in a rate at 250 °C), and rev-vdW-DF2 by 0.30 eV (59%). A second check judged r²SCAN+rVV10's mean errors by pass marks that we fixed beforehand. Its measurements are mostly of small molecules, and its desorptions mostly of weakly bound ones, near 200 K. The 55 free-energy barriers to desorption from metals were 22% off, mostly too high, which passes, but is no better than guessing one value for all (rev-vdW-DF2 was 30% off, mostly too low, and misses). Without Au and Ag r²SCAN+rVV10's error is 32%, which would miss. The 31 on bare oxides and graphite were 18% off, which passes (rev-vdW-DF2 was 29% off, and misses). The 20 prefactors of desorption were 1.5 decades off, mostly too high, which only just passes, but is no better than guessing one value for all. The 16 free-energy barriers to a first reaction on metals were 26% off, mostly too low, which misses (rev-vdW-DF2 was 26% off, mostly too low, and misses). The 14 free-energy barriers to a layer's decomposition on metals were 51% off, mostly too high, which misses, and is no better than guessing one value for all (rev-vdW-DF2 was 50% off, and misses). The worst was four times too high, in a perfect layer that left its fragments no free site, and 3 more layers gave no value. The 10 chances that a precursor reacts at a collision were 4.2 decades off, too high in 8, which misses, and is no better than guessing one value for all (rev-vdW-DF2 was 4.0 decades off, too high in 8, and misses). About half of those references are our estimates from the dose that saturates a face, whereas the calculation is for its best site. The 12 chances that H₂ or CH₄ reacts at a collision with a metal were 1.6 decades off, too high in 12, which passes (rev-vdW-DF2 was 1.0 decades off, too high in 10, and passes). The 43 full layers' densities were 27% off, which misses. On metals the outcome was right for 42 of 43 molecules that react on heating, and 18 of 27 that leave whole, which misses. Another 5 of its slowest cases hadn't ended. No rate was checked for a precursor of Mo, Ru or Hf, on a native oxide, or for any precursor on a layer. These are calculated steps on ideal slabs, and no forecast of whether or where a film grows, even where the methods agree. A rule that we built on such steps called 22 of 50 published cases of selective deposition rightly (44%), where always saying “no selectivity” gets 25."], "members": [{"member": "amorphous HfO₂ with 6.7 OH per nm²", "note": "C₄H₄N* + H₂O → pyrrole + OH*. A stretch of its way has no located saddle, and a higher one may lie there. In r²SCAN+rVV10 that rate is 10^4.0 s⁻¹. The layer is crowded, in that its weakest molecule gains 0.3 eV less than a lone one in r²SCAN+rVV10. Any one molecule's loss can relieve that, so a fast loss may only thin the layer. ", "r²SCAN+rVV10": 0.94, "rev-vdW-DF2": 1.03, "optB88-vdW": 1.0, "HSE06-D3(BJ)": 0.93, "ωB97M-V": 1.07}, {"member": "bare W(110)", "note": "C₄H₄N* + H₂O → pyrrole + OH*. In r²SCAN+rVV10 its products lie 0.25 eV above that top, which can matter more to its rate. In r²SCAN+rVV10 that rate is 10^-1.3 s⁻¹. Its cell is the wider one. The layer is crowded, in that its weakest molecule gains 1.8 eV less than a lone one in r²SCAN+rVV10. Any one molecule's loss can relieve that, so a fast loss may only thin the layer. ", "r²SCAN+rVV10": 1.49, "rev-vdW-DF2": 1.57, "optB88-vdW": 1.63}]}]}